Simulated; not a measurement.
{"material": "amorphous Si₈₄B₁₆ oxide", "nominal_atomic_percent": {"B": 5.48, "O": 65.75, "Si": 28.77}, "how_its_cells_were_made": "The learned potential PET-MAD-S 1.6 cooled 6 melts of about 101 atoms (starting temperature 4500 K) at 120 K/ps, with its pressure corrected to DFT's, to 45% of their starting temperature, and then to 300 K in a few ps. VASP, in r²SCAN+rVV10 without spin, then relaxed each glass's atoms and volume at 0 K. Springs kept the hot anions from pairing. So fast a quench leaves more disorder than a real glass has, and the composition may really crystallise or unmix.", "cell": "Number 2 of 6. One cell's values scatter about the glass's.", "atoms_in_the_cell": {"B": 6, "O": 67, "Si": 29}, "structure": {"method": "A learned potential's quench, last relaxed in r²SCAN+rVV10 by our DFT code.", "cubic_cell_side_angstrom": 11.346, "positions_angstrom": {"B": [[2.0, 3.03, 7.27], [6.72, 1.98, 0.31], [7.48, 7.01, 10.33], [10.32, 0.7, 1.67], [1.63, 9.39, 2.27], [1.68, 2.93, 3.0]], "O": [[0.78, 6.1, 1.49], [1.56, 8.08, 9.06], [0.57, 10.27, 10.24], [4.64, 11.24, 3.91], [5.81, 0.95, 8.38], [7.08, 10.61, 2.94], [7.55, 5.64, 10.29], [2.56, 8.88, 1.39], [6.68, 1.29, 4.46], [3.91, 6.77, 2.17], [10.14, 6.81, 2.96], [2.01, 10.46, 3.07], [10.02, 1.86, 2.33], [5.5, 10.11, 10.08], [1.38, 3.53, 1.82], [10.09, 3.51, 9.08], [3.91, 8.84, 3.64], [2.3, 3.55, 6.05], [5.06, 5.11, 10.46], [7.1, 3.79, 4.31], [7.41, 10.02, 0.44], [2.77, 10.56, 5.56], [10.44, 1.45, 7.48], [2.87, 5.74, 9.03], [2.95, 2.78, 3.49], [1.21, 10.32, 7.73], [10.22, 0.98, 10.08], [8.53, 7.78, 9.88], [0.7, 2.48, 3.82], [3.64, 0.51, 9.72], [7.99, 5.35, 2.45], [0.21, 5.89, 8.77], [7.04, 2.58, 6.65], [6.4, 7.68, 10.83], [5.12, 9.03, 1.21], [8.59, 5.96, 4.9], [0.49, 4.29, 10.8], [3.37, 3.2, 9.85], [6.92, 3.33, 0.12], [3.48, 5.12, 4.32], [8.79, 8.57, 5.4], [6.4, 3.6, 8.91], [8.99, 11.12, 6.04], [0.46, 8.7, 2.42], [8.78, 6.96, 7.45], [1.12, 3.65, 8.12], [2.6, 1.89, 7.74], [10.77, 6.74, 5.88], [8.19, 1.71, 8.85], [6.63, 10.18, 5.48], [7.44, 1.29, 1.24], [10.45, 8.88, 8.47], [5.88, 6.22, 3.94], [4.8, 3.0, 5.36], [1.85, 6.72, 6.77], [1.36, 1.51, 10.15], [10.12, 4.22, 3.54], [5.77, 1.3, 10.94], [0.84, 8.87, 5.56], [5.32, 4.49, 2.41], [2.8, 5.1, 0.25], [1.24, 6.79, 4.04], [0.23, 0.09, 5.56], [7.97, 9.4, 7.75], [9.42, 11.02, 1.68], [0.14, 0.56, 0.96], [9.82, 1.99, 4.98]], "Si": [[1.33, 4.76, 0.77], [0.6, 9.37, 8.9], [9.2, 7.07, 5.89], [2.74, 1.79, 9.36], [6.37, 2.67, 5.2], [7.81, 11.09, 1.58], [10.21, 0.82, 6.02], [10.45, 2.65, 3.65], [6.5, 4.4, 10.31], [0.36, 7.1, 2.69], [0.9, 7.26, 5.56], [4.5, 5.71, 3.21], [3.32, 10.32, 4.06], [3.52, 4.78, 10.19], [6.66, 4.93, 3.26], [9.25, 5.57, 3.46], [0.27, 0.45, 10.7], [0.13, 4.33, 9.21], [8.95, 8.27, 8.42], [1.64, 6.6, 8.4], [1.26, 10.32, 6.11], [6.23, 11.12, 4.21], [8.06, 9.82, 6.16], [9.76, 1.93, 8.86], [3.39, 3.58, 4.84], [6.11, 9.21, 11.29], [6.82, 2.22, 8.19], [3.94, 8.37, 2.07], [5.23, 0.33, 9.77]]}}, "density": {"method": "The volume that VASP's r²SCAN+rVV10 gave after the learned potential's quench.", "known_error": "It was 4% from the measured density (root mean square) in 45 oxide glasses and dense films.", "g_per_cm3": 2.22}, "thermal_conductivity": {"method": "Calculated by the harmonic theory of Allen and Feldman, in r²SCAN+rVV10 without spin, by our plane-wave PAW DFT code. That relaxed the cell's atoms again at its volume, to 0.003 eV/Å, and found its force constants by perturbation theory, at 500 eV and Γ. They were interpolated to 4×4×4 wavevectors, with the long-ranged forces of the Born charges. A mode's diffusivity sums its couplings to the others by the heat flux, and we gave that sum's delta function a Gaussian's standard deviation of 1.6 meV, which is four spacings of the lower half of the modes. The modes have Bose–Einstein statistics, and the structure is frozen at every temperature. Anharmonicity, the long free paths of sound waves, any electrons' heat and a film's interfaces are left out.", "known_error": "It usually reads low, and it failed its check on films. For about 55 bulk oxide glasses at room temperature, it gave a median 0.8 of the measured value, and 0.65 to 1.1 for eight in ten. About a quarter of those were measured as diffusivities, which we multiplied by our own heat capacities. For 19 oxide and nitride films the median was 0.8 too, but that range was 0.5 to 1.6, and it predicted the changes between one laboratory's films no better than assuming none. In–Zn and In–Ga–Zn oxides read 0.45 to 0.75, and no oxide of Hf or Zr could be checked. Other temperatures are nearly unchecked, and the cold values can be much lower still, as Si₃N₄'s was at 100 K.", "at_300_k_w_per_m_k": 0.898, "along_x_y_and_z_at_300_k_w_per_m_k": [0.876, 0.991, 0.828], "by_temperature_w_per_m_k": {"100 K": 0.456, "150 K": 0.627, "200 K": 0.746, "250 K": 0.833, "300 K": 0.898, "400 K": 0.99, "500 K": 1.05, "600 K": 1.09}}, "dielectric_response": {"method": "Perturbation theory in r²SCAN+rVV10 by our DFT code, on a shifted 2×2×2 mesh, with the ions' part from the harmonic modes at Γ. One soft mode can dominate that part in a cell.", "known_error": "These weren't themselves checked against measurements. In 356 oxide cells both constants were a median 2% above those of a method in VASP, whose static constant erred by about 25% against measured oxides. That one was 1.6 to 1.8 times too high for five of nine films with much La or Zr, and only 0.4 to 0.6 of the four highest measured constants, those of Nb₂O₅, SrTa₂O₆, LaLuO₃ and a bismuth borate.", "electronic_dielectric_constant": 2.16, "static_dielectric_constant": 3.75, "mean_born_charges_e": {"B": 2.22, "O": -1.59, "Si": 3.21}}, "run_times": ["r²SCAN+rVV10 relaxation, perturbation theory with a field and Allen–Feldman sums in our DFT code (102 atoms): 365 s on 16 vCPUs (AMD EPYC)."]}